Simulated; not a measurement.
{"formula": "MnAuZn2", "space_group": "I4/mmm", "property": "relaxed structure and formation energy", "method": {"name": "r²SCAN", "program": "our DFT code", "known_error": "On magnetic metals in our tests, it missed measured formation enthalpies by 0.08 eV per atom and volumes by 2% on average. Its competing phases and elements may have used any of our builds. Put on one zero, their energies agreed within 0.13 meV per atom in nine of ten, but about one magnetic run in fifty ended in another state."}, "notes": ["A learned potential took the relaxation's first steps, and DFT finished it. No distortion of lower symmetry was looked for, except any that an order of spins or orbitals brings, so the crystal may be unstable against one.", "The values with spin–orbit coupling rest on a further run, with no atom moved and the spins started along c. All the others leave it out. In our tests on six compounds, our DFT code and VASP differed by 0.01 eV per atom on average in the coupling's effect on the formation energy.", "The hull is built from a list of measured and predicted phases of these elements, in the same method. Most of those were relaxed by a learned potential and then loosely by DFT, which in a few left the potential's cell as it was.", "In our tests the cohesive energies of 22 transition metals missed by 0.4 eV per atom on average, and a compound carries its elements' errors in proportion.", "The states at the Fermi level are averaged over about 0.1 eV.", "The formation energy is relative to antiferromagnetic δ-Mn (lower in r²SCAN than its usual form), fcc Au and hcp Zn.", "Our list of phases has no other structure of this formula, so none was compared.", "r²SCAN can give a metal moments that are too large, or that the real one lacks, and can choose the wrong order."], "caution": "Some of these results are doubtful; see the notes after them.", "values": {"formation_energy_eV_per_atom": -0.193, "energy_above_hull_meV_per_atom": 33, "cohesive_energy_eV_per_atom": 2.59, "band_gap_eV": 0.0, "states_at_fermi_level_per_eV_per_atom": 0.28, "unenhanced_sommerfeld_coefficient_mJ_per_K2_per_mol_of_atoms": 0.65, "density_g_per_cm3": 10.64, "volume_Å3_per_atom": 14.93, "magnetic_order": "ferromagnetic", "kind_of_order_is_decided_in_this_method": false, "net_moment_μB_per_formula_unit": 4.06, "formation_energy_with_spin_orbit_eV_per_atom": -0.209, "band_gap_with_spin_orbit_eV": 0.0, "states_at_fermi_level_with_spin_orbit_per_eV_per_atom": 0.27, "dimensions_of_bonding": 3, "is_polar": false, "nearest_neighbours_Å": {"Au–Zn": 2.7, "Mn–Zn": 2.7}, "neighbours": {"Mn": "8 Zn at 2.70 Å and 4 Au at 2.94 Å [cuboctahedron]", "Au": "8 Zn at 2.70 Å and 4 Mn at 2.94 Å [cuboctahedron]", "Zn": "4 Mn at 2.70 Å, 4 Au at 2.70 Å and 4 Zn at 2.94 Å [cuboctahedron]"}, "lowest_mixture_of_other_formulas": [{"formula": "AuZn3", "space_group": "Pm-3n", "share_of_atoms": 0.556, "formation_energy_eV_per_atom": -0.18, "structure_is_from": "the Materials Project"}, {"formula": "Mn2Au", "space_group": "I4/mmm", "share_of_atoms": 0.333, "formation_energy_eV_per_atom": -0.344, "structure_is_from": "the Materials Project"}, {"formula": "MnZn3", "space_group": "Pm-3m", "share_of_atoms": 0.111, "formation_energy_eV_per_atom": -0.101, "structure_is_from": "the Materials Project"}], "energy_above_that_mixture_meV_per_atom": 33}, "structure": {"cell": {"a": 4.161, "c": 6.899}, "sites": [["Mn", "2a", 0, 0, 0], ["Au", "2b", 0, 0, 0.5], ["Zn", "4d", 0, 0.5, 0.25]], "relaxed_in": "r²SCAN", "before_relaxation": {"source": "a calculated one from the Alexandria database", "space_group": "I4/mmm", "cell": {"a": 4.201, "c": 6.925}, "sites": [["Mn", "2a", 0, 0, 0], ["Au", "2b", 0, 0, 0.5], ["Zn", "4d", 0, 0.5, 0.25]]}}, "notes_on_the_results": {"notes": ["The magnetic order is undecided, since the lowest states are too close to rank with confidence."]}, "run_times": {"relaxation_and_ground_state": ["The learned potential PET-OMat, first guess at the structure, which DFT may not use (4 atoms): 12 s on 4 vCPUs (Intel Xeon).", "Our DFT code, r²SCAN single point, 10 runs (spin-polarised): from 4 s (4 atoms, 144 k-points) to 34 s (16 atoms, 144 k-points, light settings) on 4 vCPUs (Intel Xeon), summing to 2.6 min.", "Our DFT code, r²SCAN single point, 5 runs (spin-polarised): from 10 s (16 atoms, 144 k-points, light settings) to 54 s (16 atoms, 864 k-points) on 16 vCPUs (Intel Xeon), summing to 2.0 min.", "Our DFT code, r²SCAN relaxation (4 atoms, 9×9×9 k-mesh, spin-polarised, 6 steps): 21 s on 4 vCPUs (Intel Xeon).", "Our DFT code, r²SCAN relaxation, 10 runs (spin-polarised): from 12 s (8 atoms, 320 k-points, 7 steps) to 57 s (8 atoms, 800 k-points, 6 steps) on 16 vCPUs, summing to 4.5 min.", "Our DFT code, r²SCAN single point with band energies (4 atoms, 3,456 k-points, bands at 301 k-points, spin-polarised): 16 s on 16 vCPUs (Intel Xeon).", "Our DFT code, r²SCAN single point with density of states (4 atoms, 14×14×14 k-mesh, spin-polarised): 11 s on 16 vCPUs (Intel Xeon).", "Our DFT code, r²SCAN+SOC single point with density of states (4 atoms, 14×14×14 k-mesh): 34 s on 16 vCPUs (Intel Xeon).", "Together these used 2.2 vCPU-hours."]}}